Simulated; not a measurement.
{"formula": "BiSBr", "space_group": "Pnma", "property": "a U for most anions' p and metals' d shells, and the gap", "method": {"name": "ACBN0, starting from the crystal as relaxed in r²SCAN+rVV10", "program": "Octopus 16.4; Quantum ESPRESSO 7.5", "run_in": "PBEsol+U by ACBN0", "as_run": ["Octopus calculated a U, less its J, for each shell below, from its own orbitals and occupations by ACBN0, self-consistently in PBEsol, without spin or spin–orbit coupling and with no atom moved."], "by_quantity": ["band gap: PBEsol with ACBN0's U's"], "in_general": "ACBN0 gives most anions' p shells and most metals' filled or filling d shells a U, from their Hartree–Fock energy, self-consistently in PBEsol without spin–orbit coupling. Its orbitals aren't orthogonalised, which can change gaps by 1 eV. A magnet starts from its ground state's order, and its orbitals' states aren't searched. On 67 crystals, four magnetic, our tests missed measured gaps by 0.5 eV on average, and by up to 2.4. Octopus calculates the U's and the bands, and Quantum ESPRESSO checks the gap with the same U's. Our own scripts read the gaps from them."}, "notes": ["Octopus calculated a U, less its J, for each shell below, from its own orbitals and occupations by ACBN0, self-consistently in PBEsol, without spin or spin–orbit coupling and with no atom moved.", "The band edges were sought on the k-mesh, and at the ground state's own edges and nearest valleys."], "structure": {"cell": {"a": 8.23, "b": 4.06, "c": 9.821}, "sites": [["Bi", "4c", 0.1366, 0.25, 0.132], ["S", "4c", 0.3344, 0.25, 0.4483], ["Br", "4c", 0.0106, 0.25, 0.6742]], "relaxed_in": "r²SCAN+rVV10", "starting_structure": "a calculated one from the Materials Project"}, "values": {"band_gap_by_ACBN0_in_eV": 2.09, "mean_U_of_the_most_electronegative_anion's_p_shell_by_ACBN0_in_eV": 1.9}, "notes_on_the_results": {"notes": ["Hubbard U: Bi 5d 15.60, Br 4p 1.92 and S 3p 1.31 eV. No other shell gets one. A state counts towards a U by its share on that shell, so the U is smaller, often by half, where the shell's band mixes with another.", "Band gap: those U's give 2.09 eV (Quantum ESPRESSO, which checks it, gives 2.08 eV). It is indirect, and the least direct one is 2.22 eV. In plain PBEsol, on the same structure, the gap is 1.85 eV."]}, "run_times": {"this_calculation": ["Octopus, PBEsol ACBN0 self-consistent DFT+U ground state with a second run without U (12 atoms, 16 k-points, 24×50×58 real-space grid): 13 min on 16 vCPUs (Intel Xeon)."]}}